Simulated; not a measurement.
{"series": "The hops that limit the travel of guests between the sites in 4H-SiC, at the charge +2", "what_changes": "the guest", "about": "These values are gathered from the members' own records, and the series may have further members that aren't given here. A pair of members is compared in the methods that have both. The methods disagree on it if two put it in opposite orders, each by more than any stated margin, and it's otherwise too close to tell if one is within that margin. Signs are counted likewise. A percentage is null where the mean size is within the margin. Agreement between methods doesn't show that they're right.", "quantities": [{"quantity": "the migration volume, in Å³", "methods_and_checks": ["Plane-wave PAW DFT, from supercells' stresses, with each method on its own lattice. This kind missed its check against measurements. The main methods missed five measured migration volumes, all small, by 93% of their mean size on average. Only one was in a host with a gap, germanium, where r²SCAN has the right sign but over twice the size. No saddle's anisotropy was checked. A migration volume can depend on the supercell's size, mostly in oxides and Ge. In r²SCAN a larger supercell changed 13 of 77 migration volumes by over 10% and 0.5 Å³, with a median of 19% among those. Ten of them were among the 32 in oxides, and two among the five in Ge."], "members": [{"member": "an interstitial Be", "r²SCAN": 2.6, "HSE06": 2.5, "PBEsol": 2.5}, {"member": "an interstitial Ca", "r²SCAN": 4.9, "HSE06": 4.9, "PBEsol": 4.8}, {"member": "an interstitial Fe", "note": "By the search, a change of spin on the way could lower the barrier.", "r²SCAN": 9.6, "HSE06": 9.8, "PBEsol": 9.4}, {"member": "an interstitial Ge", "note": "The atom that moves most is Si. In its lowest form the added Ge has taken a site of Si, and the atom between the sites is the Si that it ousted.", "r²SCAN": 1.8, "HSE06": 1.6, "DD-r²SCAN": 1.7}, {"member": "an interstitial Mg", "r²SCAN": 4.0, "HSE06": 4.0, "PBEsol": 4.0}, {"member": "an interstitial Mn", "r²SCAN": 2.1, "HSE06": 1.9, "PBEsol": 2.5}, {"member": "an interstitial Pt", "note": "The atom that moves most is C. In its lowest form the added Pt has taken a site of C, and the lattice nearby has made room for the C that it ousted.", "r²SCAN": -0.2, "HSE06": -0.2, "PBEsol": -0.1}, {"member": "an interstitial Ru", "r²SCAN": 5.8, "HSE06": 5.8, "PBEsol": 5.8}, {"member": "an interstitial Sn", "note": "The atom that moves most is Si. In its lowest form the added Sn has taken a site of Si, and the atom between the sites is the Si that it ousted.", "r²SCAN": 2.3, "HSE06": 2.1, "PBEsol": 2.4}, {"member": "an interstitial Ti", "r²SCAN": 3.2, "HSE06": 3.2, "PBEsol": 3.3}, {"member": "an interstitial Zn", "r²SCAN": 1.1, "HSE06": 1.1, "PBEsol": 1.1}, {"member": "an interstitial vanadium", "r²SCAN": 4.8, "HSE06": 4.8, "PBEsol": 5.0}], "agreement": {"margin": 0.7, "all methods": {"on_each_member's_sign": {"agree": 11, "disagree": 0, "too_close_to_tell": 1}, "on_each_pair's_order": {"agree": 57, "disagree": 0, "too_close_to_tell": 9}}, "HSE06 against r²SCAN": {"on_each_member's_sign": {"agree": 11, "disagree": 0, "too_close_to_tell": 1}, "on_each_pair's_order": {"agree": 58, "disagree": 0, "too_close_to_tell": 8}, "mean_difference": -0.0417, "mean_absolute_difference_as_percent_of_the_mean_size": 2.1, "mean_absolute_difference_in_changes_between_members_as_percent_of_their_mean_size": 4.2}, "PBEsol against r²SCAN": {"on_each_member's_sign": {"agree": 10, "disagree": 0, "too_close_to_tell": 1}, "on_each_pair's_order": {"agree": 49, "disagree": 0, "too_close_to_tell": 6}, "mean_difference": 0.0455, "mean_absolute_difference_as_percent_of_the_mean_size": 3.2, "mean_absolute_difference_in_changes_between_members_as_percent_of_their_mean_size": 6.2}}}]}